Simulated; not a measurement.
{"material": "P4/mmm CuAu(101) on P2₁3 CoSi(100)", "family": "joints between two conductors", "design": {"substrate": "CoSi", "film": "CuAu", "fit": 1}, "method": "One abrupt interface between two stoichiometric slabs in vacuum, at 0 K, with the film strained to the substrate. Indices are on the axes of each space group's standard setting. Each crystal was relaxed beforehand in r²SCAN+rVV10 in VASP. The learned potential PET-MAD ranked its faces and endings, and with D3 chose the arrangement, and but for magnetic metals and some other magnets set the film's thinning and inner displacements and each slab's far face, which DFT holds as they are. r²SCAN+rVV10 in our DFT code (PAW, 480 eV, dipole correction) relaxed up to 6 Å on each side of the interface, and the same atoms of each slab alone, for up to three pairs of endings. The values are those of the pair with the highest work of separation less the cost of its two cuts, which is the potential's less what the bare slabs gain in DFT.", "check_against_measurements": {"summary": "The works were compared with published values for 30 pairs. The 6 pairs of solid elements, whose values rest on estimated surface energies, were 0.27 J/m² off (root mean square), but the 24 of a metal on a carbide, nitride or boride, mostly measured as liquid drops and then raised by 28% (the median by which the solid metals' calculated surface energies exceed their liquids' measured surface tensions), were 1.3 J/m² too high on average, and their differences hardly beat predicting none (1.15 against 1.26 J/m²). The work functions of 41 faces, nearly all of elements, were 0.31 eV off, and 0.11 eV too low on average. Works between other compounds, and the distance, are unchecked. About a fifth of the library was added after this comparison: most of its magnets, ordered alloys and semimetals, every crystal of over 24 atoms, and those with Pr, Nd or a noble gas.", "properties": {"work of separation": {"bar": "missed, with an error in a change of 1.18 J/m², against a bar of 0.45 and 1.44 for predicting no change", "least_change_taken_as_resolved": "1.45 J/m²"}, "contact potential": {"bar": "missed, with an error in a change of 0.41 eV, against a bar of 0.30 and 0.82 for predicting no change", "least_change_taken_as_resolved": "0.45 eV"}}}, "warnings": ["Nothing tests how far the two crystals would react in time, or whether this interface could be grown. Other faces, endings or oxygen contents can give very different values."], "caution": "Some of these results are doubtful; see the notes after them.", "substrate": {"formula": "CoSi", "space_group": "P2_13", "face": "(100)", "cells_in_the_ending": 1, "outer_planes_before_relaxing": "CoSi, CoSi at 0.9 Å, CoSi at 2.2 Å", "on_the_relaxed_bare_face": "each element's outermost atom lies at a depth of 0.0 Å for Si and 0.0 Å for Co", "bare_work_function_eV": 4.6}, "film": {"formula": "CuAu", "space_group": "P4/mmm", "face": "(101)", "cells_in_the_ending": 1, "outer_planes_before_relaxing": "CuAu, CuAu at 2.2 Å", "on_the_relaxed_bare_face": "each element's outermost atom lies at a depth of 0.0 Å for Au and 0.1 Å for Cu", "note": "The lattice lengths are the unstrained crystal's, and the bare levels the strained film's.", "bare_work_function_eV": 5.11}, "fit": "3 cells of CuAu(101) on 2 of CoSi(100), with [10-1] along [010], in 38.3 Å² and 84 atoms; the film is strained by +0.7% and −2.5% in the plane and +0.6% along its normal", "values": {"work_of_separation_J_per_m2": 2.78, "shortest_distance_across_A": 2.39, "contact_potential_eV": 0.51}, "standard_errors": {}, "definitions": {"work_of_separation_J_per_m2": "The energy to part the interface into two relaxed slabs, with the film still strained.", "shortest_distance_across_A": "The shortest distance between an atom of the substrate and one of the film.", "contact_potential_eV": "The film's work function less the substrate's, on the bare faces that join."}, "search": ["the learned potential PET-MAD, with D3's dispersion, relaxed 32 placings, and has a work of separation of 3.06 J/m² for this one", "CoSi ends, before relaxing and in one cell of its face, in CoSi, CoSi at 0.9 Å, CoSi at 2.2 Å", "CuAu ends, before relaxing and in one cell of its face, in CuAu, CuAu at 2.2 Å", "CuAu's (101) is (111) on the fcc-like axes that are often used for it"], "other_endings": [], "bonding": "shortest distance across 2.39 Å (Cu–Si, the film's atom first); contacts within 1.17 times their covalent radii and 0.7 Å of both atoms' shortest: Cu–Si 10.4 per nm² at 2.39–2.59 Å, Cu–Co 10.4 per nm² at 2.41–2.68 Å, Au–Si 10.4 per nm² at 2.52–2.75 Å, Au–Co 10.4 per nm² at 2.59–2.89 Å", "structure": {"cell_A": [[4.376, 0.0, 0.0], [0.0, 8.752, 0.0], [0.0, 0.0, 38.4]], "symbols": "Co Si Si Co Co Si Si Co Co Si Si Co Co Si Si Co Co Si Si Co Co Si Si Co Co Si Si Co Co Si Si Co Co Si Si Co Co Si Si Co Co Si Si Co Co Si Si Co Cu Au Cu Au Cu Au Cu Au Cu Au Cu Au Cu Au Cu Au Cu Au Cu Au Cu Au Cu Au Cu Au Cu Au Cu Au Cu Au Cu Au Cu Au", "substrate_atoms": 48, "positions_from_the_learned_potential_A": [[0.47, 1.76, 6.87], [2.67, 2.56, 6.8], [0.42, 3.94, 7.44], [2.64, 0.42, 7.67], [1.74, 2.65, 8.95], [3.97, 1.77, 8.94], [1.77, 0.41, 9.76], [3.92, 3.9, 9.84], [0.46, 1.72, 11.09], [2.6, 2.59, 11.13], [0.41, 3.97, 11.94], [2.64, 0.46, 11.99], [1.73, 2.64, 13.26], [3.97, 1.78, 13.31], [1.78, 0.4, 14.12], [3.92, 3.91, 14.17], [0.46, 1.72, 15.42], [2.6, 2.6, 15.49], [0.42, 3.96, 16.3], [2.62, 0.47, 16.32], [1.73, 2.61, 17.58], [3.95, 1.77, 17.71], [1.68, 0.38, 18.46], [3.93, 3.94, 18.41], [0.47, 6.13, 6.87], [2.67, 6.94, 6.8], [0.42, 8.32, 7.44], [2.64, 4.79, 7.67], [1.74, 7.03, 8.95], [3.97, 6.15, 8.94], [1.77, 4.78, 9.76], [3.92, 8.28, 9.84], [0.46, 6.1, 11.09], [2.6, 6.97, 11.13], [0.41, 8.34, 11.94], [2.64, 4.83, 11.99], [1.73, 7.02, 13.26], [3.97, 6.15, 13.31], [1.78, 4.78, 14.12], [3.92, 8.28, 14.17], [0.47, 6.09, 15.42], [2.6, 6.98, 15.5], [0.4, 8.33, 16.31], [2.64, 4.84, 16.33], [1.72, 6.99, 17.6], [3.97, 6.14, 17.76], [1.72, 4.76, 18.46], [3.88, 8.32, 18.41], [3.77, 7.79, 31.5], [1.58, 0.5, 31.6], [1.48, 7.79, 29.37], [3.66, 0.5, 29.28], [3.53, 7.79, 27.11], [1.35, 0.5, 27.11], [1.11, 7.79, 24.88], [3.3, 0.48, 24.91], [2.98, 7.73, 22.68], [0.77, 0.52, 22.65], [0.68, 7.79, 20.46], [2.86, 0.56, 20.66], [3.77, 1.96, 31.5], [1.58, 3.42, 31.6], [1.48, 1.96, 29.37], [3.66, 3.42, 29.28], [3.53, 1.96, 27.11], [1.35, 3.42, 27.11], [1.1, 1.95, 24.9], [3.3, 3.44, 24.92], [2.95, 1.98, 22.81], [0.77, 3.39, 22.68], [0.58, 1.99, 19.9], [2.71, 3.36, 20.59], [3.77, 4.87, 31.5], [1.58, 6.33, 31.6], [1.48, 4.88, 29.37], [3.66, 6.33, 29.28], [3.53, 4.88, 27.11], [1.35, 6.33, 27.11], [1.11, 4.89, 24.87], [3.3, 6.33, 24.9], [2.98, 4.93, 22.65], [0.81, 6.34, 22.65], [0.54, 4.87, 20.52], [2.82, 6.37, 20.19]], "relaxed_positions_A": [[0.47, 1.76, 6.87], [2.67, 2.56, 6.8], [0.42, 3.94, 7.44], [2.64, 0.42, 7.67], [1.74, 2.65, 8.95], [3.97, 1.77, 8.94], [1.77, 0.41, 9.76], [3.92, 3.9, 9.84], [0.46, 1.72, 11.09], [2.6, 2.59, 11.13], [0.41, 3.97, 11.94], [2.64, 0.46, 11.99], [1.73, 2.64, 13.26], [3.97, 1.78, 13.31], [1.78, 0.4, 14.12], [3.92, 3.91, 14.17], [0.46, 1.71, 15.45], [2.6, 2.59, 15.5], [0.41, 3.96, 16.31], [2.61, 0.45, 16.35], [1.73, 2.61, 17.61], [3.94, 1.77, 17.72], [1.67, 0.37, 18.49], [3.91, 3.93, 18.44], [0.47, 6.13, 6.87], [2.67, 6.94, 6.8], [0.42, 8.32, 7.44], [2.64, 4.79, 7.67], [1.74, 7.03, 8.95], [3.97, 6.15, 8.94], [1.77, 4.78, 9.76], [3.92, 8.28, 9.84], [0.46, 6.1, 11.09], [2.6, 6.97, 11.13], [0.41, 8.34, 11.94], [2.64, 4.83, 11.99], [1.73, 7.02, 13.26], [3.97, 6.15, 13.31], [1.78, 4.78, 14.12], [3.92, 8.29, 14.18], [0.46, 6.09, 15.44], [2.6, 6.97, 15.52], [0.39, 8.33, 16.33], [2.64, 4.83, 16.36], [1.71, 6.98, 17.64], [3.96, 6.13, 17.79], [1.7, 4.75, 18.49], [3.86, 8.31, 18.44], [3.81, 7.81, 31.6], [1.62, 0.52, 31.7], [1.51, 7.81, 29.47], [3.7, 0.52, 29.38], [3.57, 7.81, 27.21], [1.39, 0.52, 27.21], [1.14, 7.81, 24.94], [3.33, 0.5, 24.98], [2.98, 7.73, 22.73], [0.77, 0.54, 22.69], [0.66, 7.81, 20.48], [2.84, 0.58, 20.71], [3.81, 1.97, 31.6], [1.62, 3.43, 31.7], [1.51, 1.98, 29.47], [3.7, 3.43, 29.38], [3.57, 1.98, 27.21], [1.39, 3.44, 27.21], [1.13, 1.97, 24.98], [3.32, 3.46, 24.99], [2.95, 1.99, 22.88], [0.77, 3.41, 22.75], [0.56, 2.01, 19.94], [2.69, 3.39, 20.67], [3.81, 4.89, 31.6], [1.62, 6.35, 31.7], [1.51, 4.89, 29.47], [3.7, 6.35, 29.38], [3.57, 4.89, 27.21], [1.39, 6.35, 27.21], [1.13, 4.91, 24.95], [3.32, 6.35, 24.98], [2.98, 4.97, 22.7], [0.82, 6.37, 22.71], [0.53, 4.88, 20.57], [2.8, 6.37, 20.24]], "largest_force_eV_per_A": 0.017}, "notes_on_the_results": {"warnings": ["The calculated cell of CuAu differs in shape from its measured one by over 5%, so the fit and the strains may not be the real crystal's."]}, "run_times": ["structure search with the learned potential PET-MAD and D3 (84 atoms): 117 s on 16 vCPUs (Intel Xeon).", "r²SCAN+rVV10 relaxation of a slab in our DFT code, 3 runs (36 to 84 atoms): 44 to 201 s each on 16 vCPUs (AMD EPYC).", "r²SCAN+rVV10 single point of a slab in our DFT code, 3 runs (36 to 84 atoms): 46 to 230 s each on 16 vCPUs (AMD EPYC)."]}